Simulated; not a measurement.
{"formula": "La2ZrS5", "space_group": "Pnma", "property": "surface energy and band edges", "of": {"face": "(1 0 0)", "termination": "ZrS, with 2 S at 0.80 Å beneath it as cut"}, "method": {"name": "r²SCAN on a slab, with HSE06 for the band edges that are marked so", "program": "dft", "known_error": "In our tests on ten faces, ionisation energies were on average 0.4 eV off in HSE06 and 0.8 in r²SCAN, and up to 1.1 and 1.7 too low (MgO), and seven faces' affinities 0.3 and 0.4 eV off on average, and up to 0.9 and 1.2; the surface energy is untested."}, "notes": ["The cut parts a slightly buckled plane of atoms, and a face that ends in the whole plane can have very different values.", "The cut breaks 13.1 La–S (2.91 to 3.54 Å) and 9.8 Zr–S (2.60 to 2.74 Å) bonds per nm², for the two new faces together.", "The slab is bare and stoichiometric. A learned potential (PET-OMat) chose its cut and starting positions, from which r²SCAN relaxed it, with its middle held. A reconstruction may have been missed.", "The remaining notes are on the crystal's structure and ground state.", "The gap in r²SCAN is typically 20 to 30% too narrow, by our tests."], "caution": "Some of these results are doubtful; see the notes after them.", "values": {"surface_energy_J_per_m2": 0.94, "ionisation_energy_eV": 5.55, "electron_affinity_eV": 4.12, "ionisation_energy_hse06_eV": 5.89, "electron_affinity_hse06_eV": 4.02, "gap_at_face_eV": 1.42, "tensile_surface_stress_averaged_over_directions_N_per_m": -0.8, "outer_atoms_move_out_from_slab_middle_A": {"Zr": -0.76, "S": 0.03}}, "structure": {"cell": {"a": 11.599, "b": 8.224, "c": 7.445}, "sites": [["La", "8d", 0.1724, 0.0013, 0.0529], ["Zr", "4c", 0.0093, 0.25, 0.5729], ["S", "4c", 0.0046, 0.25, 0.9417], ["S", "4c", 0.19, 0.25, 0.3576], ["S", "4c", 0.2932, 0.25, 0.8368], ["S", "8d", 0.0762, 0.5339, 0.6739]], "relaxed_in": "r²SCAN", "starting_structure": "a measured one from the Crystallography Open Database", "slab": {"atoms": 64, "thickness_A": 23.2, "surface_cell": {"a": 7.45, "b": 8.22, "gamma": 90.0}}}, "ground_state": {"method": "r²SCAN", "program": "dft", "energy_above_hull_meV_per_atom": 0, "magnetic_order": "none"}, "notes_on_the_results": {"notes": ["Relaxing forms new Zr–S bonds of 2.64 Å in place of severed ones.", "It moves Zr atoms by up to 1.2 Å, so the values are of a face that has rearranged, and may no longer end as it was cut.", "Another cut of this face gives 0.91 J/m²."]}, "run_times": {"this_property": ["The learned potential PET-OMat, first guess at the structure, which DFT may not use (32 atoms): 12 s on 4 vCPUs (AMD EPYC).", "The learned potential PET-OMat, screening and relaxations of candidate slabs, 3 runs (at most 128 atoms): from 58 s (1 face) to 6.9 min (13 faces) on 16 vCPUs (AMD EPYC), summing to 9.5 min.", "r²SCAN relaxation in a fixed cell, 8 runs (cell with vacuum): from 10 s (32 atoms, 6 k-points, 5 steps) to 1.7 min (64 atoms, 4 k-points, 5 steps) on 16 vCPUs, summing to 5.3 min.", "r²SCAN single point, 9 runs (cell with vacuum): from 13 s (32 atoms, 9 k-points) to 86 s (96 atoms, 6 k-points) on 16 vCPUs, summing to 5.1 min.", "r²SCAN single point, 6 runs (32 atoms): from 22 s to 44 s (both of those: 4 k-points, cell with vacuum) on 4 vCPUs (Intel Xeon), summing to 3.7 min.", "r²SCAN single point with band energies, 4 runs (cell with vacuum): from 77 s to 2.4 min (both of those: 64 atoms, 9 k-points, bands at 16 k-points) on 16 vCPUs, summing to 6.7 min.", "r²SCAN single point with band energies, 2 runs (32 atoms, bands at 1 k-point): 28 s (12 k-points) and 36 s (24 k-points) on 4 vCPUs (Intel Xeon).", "HSE06 single point (32 atoms, 18 k-points): 22 s on 32 vCPUs (AMD EPYC).", "HSE06 single point, 4 runs (4 k-points, cell with vacuum): from 48 s (32 atoms) to 5.0 min (64 atoms) on 16 vCPUs (Intel Xeon), summing to 9.9 min.", "Together these used 10 vCPU-hours.", "These runs were for 4 cuts of its faces together."]}}